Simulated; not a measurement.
{"formula": "CdCr2Se4", "space_group": "Fd-3m", "property": "the electronic and static permittivities, Born charges and optical vibrations at Γ", "method": {"name": "the dielectric response, starting from the crystal as relaxed in PBEsol", "program": "our DFT code", "as_run": ["Our DFT code calculated the response to a field and the vibrations at Γ by perturbation theory in PBEsol, for the relaxed crystal, in its magnetic order. The k-mesh may be coarse for the vibrations. It wasn't refined further, since a small error in their forces would change the static permittivity by under 4%."], "in_general": "Perturbation theory gives the electronic permittivity and, except in most magnets, the Born charges. Where it can't take the ground state's functional, another stands in. Harmonic vibrations give the ions' part. Against measurements, r²SCAN's electronic permittivity was typically 5% off (HSE06's 2%), at worst 31% high or 66% low, and the top frequency 3%. Across 120 crystals, r²SCAN's static permittivity was typically 4% off below 20, and 21% above. Our DFT code gives the electrons' response and force constants. A repeat uses VASP. Our own scripts take slopes where runs give only forces or Berry phases, impose symmetry and sum rules, find the modes, and apply Gonze and Lee's formulas.", "caveats": ["In our tests r²SCAN's ε∞ was 7% above measurement in GaAs, but 29% in Cu₂O, whose band edge has d states."]}, "caution": "Some of these results are doubtful; see the notes after them.", "structure": {"origin_choice": 2, "cell": {"a": 10.676}, "sites": [["Cd", "8a", 0.125, 0.125, 0.125], ["Cr", "16d", 0.5, 0.5, 0.5], ["Se", "32e", 0.2654, 0.2654, 0.2654]], "relaxed_in": "PBEsol", "starting_structure": "a measured one from the Crystallography Open Database"}, "values": {"electronic_permittivity": null, "static_permittivity": null, "refractive_index": null, "birefringence": null, "lowest_optical_vibration_at_Γ_in_cm⁻¹": null, "highest_vibration_at_Γ_without_the_longitudinal_shift_in_cm⁻¹": null, "highest_vibration_at_Γ_with_the_longitudinal_shift_in_cm⁻¹": null}, "notes_on_the_results": {"notes": ["Our DFT code calculated the response to a field and the vibrations at Γ by perturbation theory in PBEsol, for the relaxed crystal, in its magnetic order. The k-mesh may be coarse for the vibrations. It wasn't refined further, since a small error in their forces would change the static permittivity by under 4%.", "This tool's values are printed only as calculated, and are too unsure to count as results. In PBEsol the least direct gap is only 0.26 eV, which is under the limit that we set for relying on the response to a field. The response to a field didn't converge with the k-points. Our DFT code puts the error of ε∞ at 0.76.", "Electronic permittivity ε∞, with the ions held: 13.59. Well below the gap and above the vibrations, the mean gives a refractive index of 3.686. In PBEsol, whose gaps are usually too narrow, the least direct gap is only 0.26 eV, so the index and the figures that follow from it may be too large. In our tests r²SCAN's ε∞ was 7% above measurement in GaAs, but 29% in Cu₂O, whose band edge has d states.", "Born charges in e, as means over directions: Cd +2.24, Cr +1.92 (principal values +1.12, +1.12 and +3.52), Se −1.52.", "Static permittivity, with the ions free and the cell held: 16.0. Of the 2.38 that the ions add to the mean, 1.45 comes from the vibration at 259 cm⁻¹ (kinetic energy 75% Cr and 24% Se), 0.59 from that at 78 cm⁻¹ (47% Cd, 41% Se and 12% Cr) and 0.31 from that at 184 cm⁻¹ (52% Se, 31% Cd and 16% Cr). The polar vibrations' mean frequency, weighted by what each adds and taken over inverse squares, is 136 cm⁻¹.", "Optical vibrations at Γ, without the longitudinal shift, in cm⁻¹: 78* (×3), 83 (×3), 83 (×3), 138 (×3), 139 (×2), 149 (×2), 163 (×3), 184* (×3), 209, 213 (×3), 228, 233 (×2), 238 (×3), 259* (×3), 278* (×3), 294. Those marked * are infrared-active. The lowest one's kinetic energy is 47% Cd, 41% Se and 12% Cr, and the highest one's 91% Cr. With the field that a long polar wave brings, the polar vibrations reach 279 cm⁻¹ at most, so the highest frequency is still the 294 of one that isn't polar."], "on_the_method": {"caveats": ["This tool's values are printed only as calculated, and are too unsure to count as results.", "In PBEsol, whose gaps are usually too narrow, the least direct gap is only 0.26 eV, so the index and the figures that follow from it may be too large."]}}, "run_times": {"this_calculation": ["Our DFT code, PBEsol DFPT Γ-point phonons, permittivity and Born charges with their ground state (14 atoms, 5×5×5 k-mesh, 10×10×10 k-mesh for the field's response in a reduced basis, spin-polarised): 14 min on 16 vCPUs (Intel Xeon).", "Our DFT code, PBEsol DFPT permittivity and Born charges with their ground state (14 atoms, 8×8×8 k-mesh, 12×12×12 k-mesh for the field's response in a reduced basis, spin-polarised): 18 min on 16 vCPUs (Intel Xeon).", "Together these used 8.6 vCPU-hours."]}}